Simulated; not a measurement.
{"formula": "La4FeGa3O12", "space_group": "P-1", "property": "effective masses", "method": {"name": "r²SCAN+U without spin–orbit coupling or phonons, as the bare bands' conductivity masses, averaged over each edge's carriers at 300 K", "program": "The DFT code and BoltzTraP2 26.3.1"}, "notes": ["A carrier's mass is the harmonic mean over directions.", "The distance to the next band is the least at one k-point, among the states within 0.1 eV of the edge.", "The moments are held in their order, which a real crystal may have lost at 300 K. Another order, even of nearly the same energy, can halve or double a heavy mass.", "The calculated cell is nearly 4 copies of a smaller one. That folds the bands, so the next band can be the same one, brought from another wavevector.", "These masses can depend strongly on the U, and with the same U two codes differed by a quarter in one of our tests. Real carriers in such a crystal may hop as small polarons, which are left out.", "The remaining notes are on the crystal's structure and ground state.", "In our tests on oxides, the gap in r²SCAN with a U missed measured ones by 0.5 eV on average, and was about as often too wide as too narrow.", "r²SCAN+U can choose the wrong magnetic order, or give one to a crystal that really has none."], "caution": "Some of these results are doubtful; see the notes after them.", "values": {"electron_mass_mₑ": 30, "electron_masses_by_direction_mₑ": {"at 2° from c": 25, "at 2° from [110]": 30, "along [1−10]": 40}, "electron_density_of_states_mass_mₑ": 10, "effective_density_of_conduction_states_at_300_K_per_cm3": 8.3e+20, "distance_to_the_next_conduction_band_of_its_spin_eV": 0.04, "hole_mass_mₑ": 2.1, "hole_masses_by_direction_mₑ": {"at 9° from c": 1.5, "at 10° from [1−10]": 2.1, "at 6° from [110]": 3.1}, "hole_density_of_states_mass_mₑ": 4.2, "effective_density_of_valence_states_at_300_K_per_cm3": 2.2e+20, "distance_to_the_next_valence_band_of_its_spin_eV": 0.0}, "structure": {"cell": {"a": 5.534, "b": 5.525, "c": 7.81, "alpha": 90.03, "beta": 89.97, "gamma": 89.99}, "sites": [["La", "2i", 0.0063, 0.476, 0.2511], ["La", "2i", 0.4947, 0.9754, 0.2509], ["Fe", "1a", 0, 0, 0], ["Ga", "1b", 0, 0, 0.5], ["Ga", "1e", 0.5, 0.5, 0], ["Ga", "1h", 0.5, 0.5, 0.5], ["O", "2i", 0.0706, 0.9893, 0.747], ["O", "2i", 0.223, 0.7174, 0.038], ["O", "2i", 0.2258, 0.7247, 0.4613], ["O", "2i", 0.2749, 0.225, 0.4615], ["O", "2i", 0.2826, 0.2217, 0.0378], ["O", "2i", 0.4276, 0.4893, 0.749]], "relaxed_in": "r²SCAN+U (U = 2.5 eV on Fe)", "starting_structure": "a calculated one from the Materials Project"}, "ground_state": {"method": "r²SCAN+U", "program": "dft", "energy_above_hull_meV_per_atom": 6, "magnetic_order": "antiferromagnetic"}, "notes_on_the_results": {"on_the_method": {"known_error": "We have no test on magnets or on bands as narrow as its electrons', whose masses depend strongly on the functional and the U, and whose real carriers often hop as small polarons."}}, "run_times": {"this_property": ["r²SCAN+U single point with band energies, 6 runs (40 atoms, 90 k-points, spin-polarised): from 62 s (bands at 42 k-points) to 4.1 min (bands at 320 k-points) on 16 vCPUs (AMD EPYC), summing to 16 min.", "BoltzTraP2, band interpolation and Boltzmann transport (40 atoms, 10 bands, 615 irreducible k-points): 25 s on 4 vCPUs (AMD EPYC).", "Together these used 4.3 vCPU-hours."]}}